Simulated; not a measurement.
{"title": "Surface group's replacement, on hydroxylated monoclinic HfO₂(-111), with 2.3 terminal OH and 2.3 bridging OH per nm²: H₂S replaces a surface OH with SH, releasing H₂O", "sort": "surface group's replacement", "process": "Steps of this sort occur in a surface's treatment before or during atomic layer deposition. These molecules and this surface are one of many combinations that were calculated for comparison, and need not be a working process.", "equation": "OH* + H₂S → SH* + H₂O", "notation": "A star marks what is bound to the surface.", "surface": "hydroxylated monoclinic HfO₂(-111), with 2.3 terminal OH and 2.3 bridging OH per nm²", "molecules": ["H₂S, hydrogen sulfide", "H₂O, water"], "series": [{"series": "on several surfaces: H₂S replaces a surface OH with SH, releasing H₂O", "what_changes": "the surface", "here": "hydroxylated monoclinic HfO₂(-111), with 2.3 terminal OH and 2.3 bridging OH per nm²"}, {"series": "on hydroxylated monoclinic HfO₂(-111), with 2.3 terminal OH and 2.3 bridging OH per nm²: HY replaces a surface OH with Y, releasing H₂O", "what_changes": "the molecule HY", "here": "H₂S"}], "method": {"slab": "The slab was cut from the bulk crystal, with 3 trilayers, of which the lowest is held. Water was split on it, at places that were sought with the learned potential PET-MAD and ranked in r²SCAN+rVV10. Its back has the same ending, which is held too. The cell has r²SCAN+rVV10's own lattice constants. A terminal OH can lean over to bridge two Hf at almost no change of energy, so an adsorbate can move it. On the like face of ZrO₂ every OH is bridging. For this record DFT relaxed all but the 45 held atoms of the slab's 126 (Hf₃₆H₁₂O₇₈), in a periodic cell of 11.87 by 12.09 Å at 114° (1.31 nm²) that is 25 Å high. Any DFT that went into making the slab beforehand, as for its lattice constants, was done in our DFT code, another plane-wave PAW code.", "dft": "Plane-wave PAW DFT in VASP 6.6.1, with a cutoff of 500 eV, the Γ point alone, Gaussian smearing of 0.01 eV and a dipole correction. Each gas is one molecule in a box, at the same cutoff. The PAW datasets are VASP's H_GW, Hf_sv_GW, O_GW_new and S_h, whose projectors are applied in real space on slabs. Structures were converged on r²SCAN+rVV10's own forces, to 0.03 eV/Å unless a doubt says otherwise, by our optimiser, in which a learned potential only chooses the next point. Each energy is then a single point from a fresh start, with its total moment held at a whole number. Where a closed shell on a slab had orbitals that polarise easily, or a narrow gap, a start with opposed moments was tried too, and a triplet if that won, if the gap was narrow or, in r²SCAN+rVV10, if one atom had filled and empty levels close together. A molecule with a small gap was tried at other total moments. Other methods began from r²SCAN+rVV10's moments, and on a slab kept an open shell's total. The lowest state is given, and that search can miss a lower one. The values in HSE06-D3(BJ), rev-vdW-DF2 and RPBE are such single points on r²SCAN+rVV10's structures, and not those methods' own minima or saddles. RPBE has no dispersion term, so can put a state that dispersion binds, as it does a large adsorbed molecule, far too high. Short launches in RPBE start each run, seed its spins, and print the charges of r²SCAN+rVV10's orbitals, which they then hold still. Their energies and forces, of which VASP can warn, aren't used.", "search": "Paths were searched with the potential PET-MAD (PET-MAD-S 1.6, learned from r²SCAN without spin), with D3(BJ) added. From 3 choices of reacting atoms it relaxed 198 poses with the bonds half made, tried to climb from 14 of them to saddles, and drove the bonds from 20 other starts, and found 25 paths, repeats included. The choices were of these sorts: in place of an OH bonded to one Hf, with the molecule's hydrogen going straight to the OH; in place of an OH bonded to one Hf, with the molecule's proton passed on by an OH bonded to two Hf; at a Hf atom bonded to six O, beside an OH bonded to one Hf, with the molecule's hydrogen going straight to the OH. A second learned potential made 129 further searches for saddles and relaxed 200 poses of the adsorbed gas. The path that is given began as the second potential's proposal. 5 of the lowest paths were then tried in DFT. The record gives one that runs downhill from the gas if there is one, and otherwise the lowest, preferring those without side reactions. Each saddle has a negative curvature in DFT, and was followed down on both sides. A lower path, or another reaction altogether, may exist. Any barrier between the gas and the path's start wasn't searched for in DFT.", "zero_point_terms": "They are harmonic, from the vibrations of 14 atoms at and around the reacting bonds, with all the others held. Each is for r²SCAN+rVV10's own states, and needn't suit a method whose value is between others. DFT's are from central differences of 0.03 Å, which soften the turning of an X–H, so that a free H₂'s or HF's reads up to about 200i cm⁻¹. "}, "known_errors": ["This sort of step hasn't been checked against measurements. Where 17 of our saddles' energies from the gas were set against experiments, mostly for small molecules on silicon and metals, r²SCAN+rVV10 was off by 0.38 eV on average (70% of their mean size), and too low in 16. On the same structures the error was 0.30 eV (55%) in rev-vdW-DF2, 0.28 eV (51%) in RPBE. These checks, and any counts of repeated searches, are from calculations in our DFT code, another code. On our DFT code's structures for 81 cases, VASP's barriers and energies differed from that code's by a mean 0.016 eV in r²SCAN+rVV10 (1.4% of their mean size), by 0.009 eV or less in HSE06-D3(BJ) and RPBE (under 1%), and by 0.031 eV in rev-vdW-DF2 (3%). In the 38 quickest of 64 cases that were repeated whole, r²SCAN+rVV10's values differed by a median 0.013 eV (1%). But three of those searches ended with another path or site, and had values up to fourfold, or 1.5 eV, apart.", "In 97 random steps of this kind, searched with one potential, a second search with twice the tries found a path more than 0.1 eV lower, or one with no barrier, in 16, where barriers averaged 0.9 eV. Three slower ones hadn't ended, and neither search can find a mechanism that wasn't among its routes.", "In our DFT code, a finer k-mesh moved barriers and reaction energies by under 0.01 eV on average (under 1%), and by 0.17 eV at most.", "Energies are electronic ones, extrapolated to no smearing, with no zero-point, thermal or entropy terms and no spin–orbit coupling. They hold for this slab and coverage, and the slab's size wasn't varied for this case."], "doubts": ["Some of these results are doubtful; see the notes after them."], "reacting_bonds": {"site_and_mechanism": "at a Hf atom bonded to six O, beside an OH bonded to one Hf, with the molecule's hydrogen going straight to the OH", "bonds_to_form": ["H128–O121", "Hf108–S127"], "bonds_to_break": ["S127–H128"], "bonds_free_to_break_or_stay": ["Hf97–O121"]}, "outcome": "One saddle was found on the path. The path's largest rise is from the adsorbed complex to the products apart.", "values": [{"quantity": "barrier"}, {"quantity": "saddle's energy from the gas"}, {"quantity": "reverse barrier"}, {"quantity": "largest rise", "definition": "Each method's own largest rise from one state to a later one, between the reactants and the products, among the states that it calculated. In r²SCAN+rVV10 it's from the adsorbed complex to the products apart.", "eV": {"r²SCAN+rVV10": 1.16, "HSE06-D3(BJ)": 1.03, "rev-vdW-DF2": 1.07, "RPBE": 0.48}, "agreement": "The slab's 3 methods with dispersion span 0.13 eV, or 11% of r²SCAN+rVV10's value.", "zero_point_term_to_add_eV": {"r²SCAN+rVV10": -0.04}}, {"quantity": "adsorption energy", "definition": "The energy of the adsorbed complex less that of the reactants apart. It's negative where the gas binds, before it reacts. Only places near the reacting sites were searched.", "eV": {"r²SCAN+rVV10": -0.97, "HSE06-D3(BJ)": -1.0, "rev-vdW-DF2": -0.87, "RPBE": -0.24}, "agreement": "The slab's 3 methods with dispersion agree on the sign, and span 0.13 eV, or 13% of r²SCAN+rVV10's value. RPBE, without dispersion, has the same sign as r²SCAN+rVV10.", "zero_point_term_to_add_eV": {"r²SCAN+rVV10": 0.08}}, {"quantity": "reaction energy", "definition": "The energy of the products apart less that of the reactants apart. It's negative where the step releases energy. The surface after was relaxed from this path's end, and may not be in its lowest form.", "eV": {"r²SCAN+rVV10": 0.19, "HSE06-D3(BJ)": -0.01, "rev-vdW-DF2": 0.2, "RPBE": 0.22}, "agreement": "The slab's 3 methods with dispersion lie on both sides of zero, and span 0.21 eV, or 111% of r²SCAN+rVV10's value. RPBE, without dispersion, has the same sign as r²SCAN+rVV10.", "zero_point_term_to_add_eV": {"r²SCAN+rVV10": 0.04}}, {"quantity": "reaction energy to the lowest product found", "definition": "The same equation's energy, to the lowest product of a separate search over sites and conformers, which a learned potential proposed and DFT relaxed. No path to that product was calculated. This case's series take this value. Its route or site, before it relaxed: in place of an OH bonded to one Hf, with the molecule's hydrogen going straight to the OH. In it Hf97 is bonded to O95, O109, O85, O105, O88, O78 and S127; S127 is bonded to H129, Hf97 and Hf107.", "eV": {"r²SCAN+rVV10": -0.01, "HSE06-D3(BJ)": -0.19, "rev-vdW-DF2": 0.0, "RPBE": 0.14}, "agreement": "The slab's 3 methods with dispersion span 0.19 eV."}, {"quantity": "reaction energy before anything leaves", "definition": "The energy of the path's end less that of the reactants apart.", "eV": {"r²SCAN+rVV10": -0.95, "HSE06-D3(BJ)": -1.03, "rev-vdW-DF2": -0.79, "RPBE": -0.26}, "agreement": "The slab's 3 methods with dispersion agree on the sign, and span 0.24 eV, or 25% of r²SCAN+rVV10's value. RPBE, without dispersion, has the same sign as r²SCAN+rVV10.", "zero_point_term_to_add_eV": {"r²SCAN+rVV10": 0.14}}, {"quantity": "desorption energy of what leaves", "definition": "The energy of the products apart less that of the path's end. It includes the surface's relaxation afterwards, and no barrier to it was searched for.", "eV": {"r²SCAN+rVV10": 1.14, "HSE06-D3(BJ)": 1.03, "rev-vdW-DF2": 0.99, "RPBE": 0.48}, "agreement": "The slab's 3 methods with dispersion agree on the sign, and span 0.15 eV, or 13% of r²SCAN+rVV10's value. RPBE, without dispersion, has the same sign as r²SCAN+rVV10.", "zero_point_term_to_add_eV": {"r²SCAN+rVV10": -0.11}}], "notes": ["HSE06-D3(BJ)'s exact exchange is on VASP's coarser grid (PRECFOCK = Fast). "], "states": {"about": "All of these are r²SCAN+rVV10's, unless a key names another method. An atom's number is its place in the cell, and a bonded neighbour is any atom within about 1.3 times the sum of the covalent radii, which at a saddle can be a mere contact. Energies count from the surface before the step, with any arriving gas far away. An imaginary wavenumber is from DFT's curvature along a direction that the optimiser's model gave, so its size is roughly a lower limit. Stiff vibrations are the harmonic ones above 1300 cm⁻¹, of the atoms around the reacting bonds alone. A slab's gap and edges are those of the whole thin slab at its k-points, surface states and underside included, so they aren't the material's own. Where a molecule has no bound empty level, its LUMO is a state of its box. The dipole is the whole cell's, and is positive where its positive end is on top. Bader's charges are from VASP's smooth valence density, in basins that critic2 found, and in tests lay up to 0.23 e from those of our DFT code (about 6% of Si's, and 10% of H's). ", "in_order": [{"state": "the surface before the step", "is": "a minimum", "lengths_Å": {"Hf97–O121": 2.04}, "stiff_vibrations_per_cm": [3116, 3812], "bonded_neighbours_Å": {"Hf97": "O121 2.04, O95 2.07, O88 2.12, O105 2.15, O109 2.19, O85 2.19, O78 2.32", "Hf108": "O82 1.99, O95 2.05, O115 2.12, O87 2.13, O110 2.16, O113 2.23", "O121": "H124 0.96, Hf97 2.04"}, "bader_charges_e": {"Hf97": 2.65, "Hf108": 2.65, "O121": -1.28}, "gap_eV": {"r²SCAN+rVV10": 4.84, "HSE06-D3(BJ)": 5.93}, "band_edges_from_the_vacuum_eV": {"r²SCAN+rVV10": {"highest_filled": -7.02, "lowest_empty": -2.18}, "HSE06-D3(BJ)": {"highest_filled": -7.76, "lowest_empty": -1.83}}, "dipole_e_Å": 0.0}, {"state": "the arriving gas", "is": "a molecule of H₂S", "lengths_Å": {"S127–H128": 1.34}, "stiff_vibrations_per_cm": [2692, 2705], "bonded_neighbours_Å": {"S127": "H128 1.34, H129 1.34", "H128": "S127 1.34"}, "bader_charges_e": {"S127": 0.12, "H128": -0.06}, "homo_lumo_gap_eV": {"r²SCAN+rVV10": 6.15, "HSE06-D3(BJ)": 6.45}}, {"state": "the adsorbed complex", "is": "a minimum off the path, the lowest that was found with the gas whole, which may lie at another site", "energy_eV": -0.97, "lengths_Å": {"S127–H128": 1.35, "S127–Hf102": 2.81, "H129–O122": 1.66}, "stiff_vibrations_per_cm": [1913, 2638, 3106, 3810], "bonded_neighbours_Å": {"Hf102": "O81 2.04, O104 2.12, O114 2.13, O96 2.14, O110 2.17, O90 2.24, S127 2.81", "O122": "H125 0.96, Hf98 2.09", "S127": "H128 1.35, H129 1.41, Hf102 2.81", "H128": "S127 1.35", "H129": "S127 1.41"}, "bader_charges_e": {"Hf102": 2.63, "O122": -1.27, "S127": -0.21, "H128": 0.01, "H129": 0.22, "sum over the atoms from the gas": 0.03}, "gap_eV": {"r²SCAN+rVV10": 4.74, "HSE06-D3(BJ)": 5.74}, "dipole_e_Å": 0.04, "other_bonds_since_the_reactants": "Hf102–S127 formed"}, {"state": "the path's start", "is": "a minimum", "energy_eV": -0.75, "lengths_Å": {"H128–O121": 2.31, "Hf108–S127": 2.84, "S127–H128": 1.36, "Hf97–O121": 2.07}}, {"state": "the saddle", "is": "a saddle", "lengths_Å": {"H128–O121": 1.37, "Hf108–S127": 2.78, "S127–H128": 1.55, "Hf97–O121": 2.14}, "angles_deg": {"S127–H128–O121": 168, "Hf97–O121–H128": 128, "H128–S127–Hf108": 84}, "imaginary_wavenumber_per_cm": 612, "stiff_vibrations_per_cm": [2680, 3646, 3789], "bonded_neighbours_Å": {"Hf97": "O95 2.06, O88 2.12, O105 2.14, O121 2.14, O109 2.16, O85 2.17, O78 2.27", "Hf108": "O95 2.05, O82 2.08, O87 2.16, O110 2.17, O115 2.19, O113 2.24, S127 2.78", "O121": "H124 0.96, Hf97 2.14", "S127": "H129 1.34, H128 1.55, Hf108 2.78", "H128": "S127 1.55"}, "bader_charges_e": {"Hf97": 2.66, "Hf108": 2.64, "O121": -1.26, "S127": -0.34, "H128": 0.39}, "gap_eV": {"r²SCAN+rVV10": 4.65, "HSE06-D3(BJ)": 5.6}, "dipole_e_Å": 0.04}, {"state": "the path's end", "is": "a minimum", "energy_eV": -0.95, "lengths_Å": {"H128–O121": 0.99, "Hf108–S127": 2.6, "S127–H128": 2.41, "Hf97–O121": 2.25}, "stiff_vibrations_per_cm": [1598, 2686, 3259, 3798, 3802], "bonded_neighbours_Å": {"Hf97": "O95 2.05, O88 2.11, O105 2.14, O109 2.14, O85 2.15, O78 2.20, O121 2.25", "Hf108": "O95 2.07, O82 2.12, O87 2.17, O110 2.20, O115 2.21, O113 2.23, S127 2.60", "O121": "H124 0.96, H128 0.99, Hf97 2.25", "S127": "H129 1.34, Hf108 2.60", "H128": "O121 0.99"}, "bader_charges_e": {"Hf97": 2.66, "Hf108": 2.62, "O121": -1.32, "S127": -0.57, "H128": 0.69}, "gap_eV": {"r²SCAN+rVV10": 3.82, "HSE06-D3(BJ)": 4.67}, "dipole_e_Å": -0.03}, {"state": "the surface after the step", "is": "a minimum", "lengths_Å": {"Hf108–S127": 2.55}, "stiff_vibrations_per_cm": [2682, 3818], "bonded_neighbours_Å": {"Hf97": "O95 2.03, O78 2.09, O109 2.09, O88 2.11, O105 2.13, O85 2.15", "Hf108": "O95 2.12, O82 2.13, O87 2.16, O115 2.19, O113 2.20, O110 2.21, S127 2.55", "S127": "H129 1.34, Hf108 2.55"}, "bader_charges_e": {"Hf97": 2.62, "Hf108": 2.61, "S127": -0.55}, "gap_eV": {"r²SCAN+rVV10": 3.6, "HSE06-D3(BJ)": 4.43}, "band_edges_from_the_vacuum_eV": {"r²SCAN+rVV10": {"highest_filled": -6.03, "lowest_empty": -2.43}, "HSE06-D3(BJ)": {"highest_filled": -6.5, "lowest_empty": -2.07}}, "dipole_e_Å": -0.18}, {"state": "the leaving gas", "is": "a molecule of H₂O", "lengths_Å": {"H128–O121": 0.96}, "stiff_vibrations_per_cm": [1629, 3777, 3882], "bonded_neighbours_Å": {"O121": "H124 0.96, H128 0.96", "H128": "O121 0.96"}, "bader_charges_e": {"O121": -1.22}, "homo_lumo_gap_eV": {"r²SCAN+rVV10": 7.2, "HSE06-D3(BJ)": 7.96}}]}, "structures": {"about": "Positions in Å of the reacting groups and the atoms that hold them, with the vacuum along +z. The slab is periodic in its plane, so two bonded atoms may be printed a cell apart. The minima and saddles are r²SCAN+rVV10's.", "the path's start": "O78 -3.98 9.30 12.52; O82 -5.89 6.21 13.60; O85 -2.42 10.88 13.92; O87 -8.66 7.21 13.94; O88 -3.17 7.34 14.08; O95 -5.63 8.75 14.78; Hf97 -3.63 9.28 14.80; O105 -4.70 11.13 15.01; Hf108 -6.88 7.15 15.12; O109 -1.57 8.93 15.42; O110 -7.81 5.22 15.39; O113 -7.97 9.08 15.54; O115 -5.10 6.35 16.07; O121 -3.93 8.70 16.76; H124 -3.13 8.67 17.29; S127 -7.02 7.40 17.94; H128 -5.92 8.18 17.82; H129 -7.85 8.44 18.07", "the saddle": "O78 -3.98 9.31 12.53; O82 -5.88 6.22 13.61; O85 -2.42 10.88 13.92; O87 -8.66 7.21 13.96; O88 -3.18 7.33 14.08; O95 -5.62 8.74 14.77; Hf97 -3.63 9.29 14.77; O105 -4.70 11.12 15.00; Hf108 -6.87 7.17 15.17; O109 -1.62 8.93 15.45; O110 -7.81 5.23 15.41; O113 -7.98 9.09 15.52; O115 -5.08 6.26 16.05; O121 -4.02 8.79 16.81; H124 -3.30 8.84 17.45; S127 -6.55 7.80 17.85; H128 -5.22 8.46 17.38; H129 -7.25 8.94 17.96", "the path's end": "O78 -3.98 9.31 12.54; O82 -5.85 6.25 13.62; O85 -2.41 10.88 13.90; O87 -8.67 7.22 13.97; O88 -3.17 7.33 14.08; O95 -5.60 8.76 14.84; Hf97 -3.63 9.30 14.71; O105 -4.69 11.13 14.99; Hf108 -6.89 7.19 15.21; O109 -1.65 8.93 15.46; O110 -7.81 5.20 15.34; O113 -7.98 9.11 15.51; O115 -5.07 6.27 16.05; O121 -3.97 8.96 16.90; H124 -3.24 8.59 17.42; S127 -6.89 7.46 17.79; H128 -4.82 8.54 17.19; H129 -7.83 8.40 17.98"}, "notes_on_the_results": {"doubts": ["In the adsorbed complex, from which the barrier counts, the gas is bonded to Hf102 and not to the reacting site. It binds there by 0.97 eV in r²SCAN+rVV10, so much of that value may be its release, and not the reaction's own barrier."]}, "run_times": ["search for the step's paths with the learned potential PET-MAD and D3(BJ) (129 atoms): 5,798 s on 16 vCPUs (AMD EPYC).", "first guesses at the step's saddles with the learned potential PET-MAD and D3(BJ) (129 atoms): 485 s on 16 vCPUs (AMD EPYC).", "searches for saddles and their ends with a learned potential, and not DFT, 3 runs (129 atoms): 14 to 561 s each on one shared H100.", "turning groups about their bonds, with no energies: 2 s on 4 vCPUs (AMD EPYC).", "relaxations with a learned potential, and not DFT, 2 runs (126 to 129 atoms): 20 to 32 s each on one shared H100.", "checks of the proposed structures with the learned potential PET-MAD and D3(BJ), 2 runs (129 atoms): 31 to 184 s each on 8 vCPUs (Intel Xeon).", "r²SCAN+rVV10 relaxation in VASP, with the learned potential PET-MAD choosing the steps, 10 runs (126 to 129 atoms): 455 to 726 s each on 32 vCPUs (AMD EPYC, Intel Xeon).", "r²SCAN+rVV10 single point in VASP, after a rough start in RPBE, 13 runs (126 to 129 atoms): 302 to 736 s each on 32 vCPUs (AMD EPYC, Intel Xeon).", "r²SCAN+rVV10 relaxation of a molecule in VASP, with the learned potential PET-MAD choosing the steps, 2 runs (3 atoms): 68 to 78 s each on 8 vCPUs (AMD EPYC, Intel Xeon).", "r²SCAN+rVV10 single point of a molecule in VASP, after a rough start in RPBE, 2 runs (3 atoms): 72 to 77 s each on 8 vCPUs (AMD EPYC, Intel Xeon).", "r²SCAN+rVV10 search for saddles and their ends in VASP, with the learned potential PET-MAD choosing the steps (129 atoms): 7,695 s on 32 vCPUs (Intel Xeon).", "search for the lowest product with the learned potential PET-MAD and D3(BJ) (129 atoms): 261 s on 16 vCPUs (Intel Xeon).", "rev-vdW-DF2 single point in VASP, after a rough start in RPBE, 6 runs (126 to 129 atoms): 373 to 873 s each on 16 vCPUs (AMD EPYC, Intel Xeon).", "RPBE single point in VASP, after a rough start in RPBE, 6 runs (126 to 129 atoms): 291 to 662 s each on 16 vCPUs (AMD EPYC, Intel Xeon).", "HSE06-D3(BJ) single point in VASP, after a rough start in RPBE, 6 runs (126 to 129 atoms): 1,259 to 1,584 s each on 32 vCPUs (AMD EPYC, Intel Xeon).", "rev-vdW-DF2 single point of a molecule in VASP, after a rough start in RPBE, 2 runs (3 atoms): 32 to 44 s each on 8 vCPUs (Intel Xeon).", "RPBE single point of a molecule in VASP, after a rough start in RPBE, 2 runs (3 atoms): 14 to 30 s each on 8 vCPUs (AMD EPYC, Intel Xeon).", "HSE06-D3(BJ) single point of a molecule in VASP, after a rough start in RPBE, 2 runs (3 atoms): 21 to 36 s each on 8 vCPUs (AMD EPYC, Intel Xeon).", "r²SCAN+rVV10 force constants by finite differences in VASP, 5 runs (126 to 129 atoms): 4,766 to 12,549 s each on 32 vCPUs (AMD EPYC, Intel Xeon).", "r²SCAN+rVV10 force constants by finite differences in VASP, 2 runs (3 atoms): 383 to 723 s each on 8 vCPUs (Intel Xeon)."]}